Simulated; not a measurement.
{"formula": "CrFe5Ni6", "space_group": "C2/m", "property": "magnetic ground state among collinear orders", "method": {"name": "r²SCAN", "program": "dft", "known_error": "On metals of V to Ni other than oxides and halides in our tests, it told rightly whether a magnet has a net moment or is an antiferromagnet in 82 of 96, made strong magnets' net moments 14% too large on average, and gave moments to 13 of 22 that have no magnetic order. Its competing phases and elements may have used any of our builds. Put on one zero, their energies agreed within 0.13 meV per atom in nine of ten, but about one magnetic run in fifty ended in another state."}, "notes": ["The moments are spins alone, and a site's is that within a sphere whose radius is about 0.4 of its atom's shortest bond.", "A label such as Fe1 counts that element's sites, in the structure's order.", "Moments that are too large can reverse the polarisation's sign, as they do in iron.", "r²SCAN puts the magnetic metals Cr, Fe and Co too low in energy beside many of their compounds, so one that has been made can seem unstable, most of all where that element is among its competing phases.", "In our tests r²SCAN made most magnetic metals' net moments too large, a few by over half. A weak moment can be several times too large, and even a large one may not be real."], "caution": "Some of these results are doubtful; see the notes after them.", "values": {"magnetic_order": "ferrimagnetic", "kind_of_order_is_decided_in_this_method": true, "net_moment_μB_per_formula_unit": 14.91, "magnetisation_T": 1.28, "site_moments_μB": {"Cr": -2.75, "Fe1": 2.95, "Fe2": 2.98, "Fe3": 3.0, "Ni1": 0.57, "Ni2": 0.68}, "spin_polarisation_at_fermi_level_percent": -36, "list_of_orders": [{"order": "the ground state's order (spins opposed in none of the Fe1–Fe3 pairs at 2.51 Å, all of the Cr–Fe2 pairs at 2.51 Å, none of the Fe2–Fe3 pairs at 2.52 Å and none at 3.55 Å)", "energy_meV_per_magnetic_atom": 0}, {"order": "spins opposed in half of the Fe1–Fe3 pairs at 2.51 Å, all of the Cr–Fe2 pairs at 2.51 Å, half of the Fe2–Fe3 pairs at 2.52 Å and half at 3.55 Å", "energy_meV_per_magnetic_atom": 77}, {"order": "spins opposed in none of the Fe1–Fe3 pairs at 2.51 Å, all of the Cr–Fe2 pairs at 2.51 Å, 1/3 of the Fe2–Fe3 pairs at 2.52 Å and none at 3.55 Å", "energy_meV_per_magnetic_atom": 77}, {"order": "spins opposed in all of the Fe1–Fe3 pairs at 2.51 Å, none of the Cr–Fe2 pairs at 2.51 Å, none of the Fe2–Fe3 pairs at 2.52 Å and none at 3.55 Å", "energy_meV_per_magnetic_atom": 83}]}, "structure": {"cell": {"a": 12.326, "b": 5.037, "c": 4.363, "beta": 90.15}, "sites": [["Cr", "2a", 0, 0, 0], ["Fe", "2b", 0, 0.5, 0], ["Fe", "4i", 0.167, 0, 0.3314], ["Fe", "4i", 0.3331, 0, 0.6687], ["Ni", "4h", 0, 0.2519, 0.5], ["Ni", "8j", 0.1666, 0.2501, 0.8314]], "relaxed_in": "r²SCAN", "starting_structure": "a calculated one from the Alexandria database"}, "ground_state": {"method": "r²SCAN", "program": "dft", "energy_above_hull_meV_per_atom": 49}, "notes_on_the_results": {"notes": ["By their coarse meshes of k-points, the list's energies can be several meV off.", "The polarisation is averaged over about 0.1 eV, and is negative since it favours the minority spin.", "Spins are opposed in all of the Cr–Fe2 pairs at 2.51 Å and in none of the Fe1–Ni1 pairs at 2.51 Å.", "This is the lowest state found from 46 collinear starts. The list's distances and energies, per Cr or Fe or Ni atom, are from rougher runs with fewer k-points, on the structure relaxed from parallel spins. Some spins of a parallel start turned over by themselves, so there is no relaxed parallel state to compare with. The list leaves out further states, from +80 up."]}}